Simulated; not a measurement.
{"formula": "MnSe2", "space_group": "R-3m", "property": "Bader charges", "method": {"name": "r²SCAN+rVV10, with Bader's analysis of the density", "program": "our DFT code", "known_error": "In our tests on over 100 crystals, our DFT code's and VASP's mean charges of an element differed by 0.01 e in the median, and by about 0.3 e at most, in perchlorates, where our DFT code's match a calculation with all the electrons."}, "notes": ["A Bader charge is not an oxidation state: in a salt it's usually smaller, and in an alloy it also counts how the atoms share the space.", "Our own script averages the atoms' charges, and gives any maximum of the density on a bond between two like atoms of a non-metal or metalloid to those atoms.", "Electrons between the atoms, as in an electride, count as an atom's unless the density has a maximum there.", "The remaining notes are on the crystal's structure and ground state.", "Without a U, r²SCAN+rVV10 can turn an insulating sulfide or selenide with moments into a metal, as r²SCAN did GaV₄S₈ in our tests, though most such metals had no gap in HSE06 either.", "r²SCAN+rVV10 can give a metal moments that are too large, or that the real one lacks, and can choose the wrong order.", "r²SCAN's large moments on Mn made several metals' volumes over 5% too large in our tests."], "values": {"mean_charges_e": {"Mn": 1.15, "Se": -0.58}, "mean_basin_volumes_Å3": {"Mn": 10.1, "Se": 27.2}}, "structure": {"cell": {"a": 3.541, "c": 17.81}, "sites": [["Mn", "3a", 0, 0, 0], ["Se", "6c", 0, 0, 0.2545]], "relaxed_in": "r²SCAN+rVV10", "starting_structure": "a calculated one from the Alexandria database"}, "ground_state": {"method": "r²SCAN+rVV10", "program": "our DFT code", "energy_above_hull_meV_per_atom": 6, "magnetic_order": "ferromagnetic"}, "notes_on_the_results": {"notes": ["The remaining notes are on the crystal's structure and ground state.", "The crystal's relaxation began in space group P-1 with 12 atoms in the primitive cell, and ended within 0.03 Å of the higher symmetry of space group R-3m.", "The crystal lies 6 meV per atom above another structure of this formula, one built by analogy with a form of VSe₂, in space group P-3m1."]}, "run_times": {"this_property": ["Our DFT code, r²SCAN+rVV10 single point with Bader charges (12 atoms, 384 k-points, spin-polarised): 3.6 min on 16 vCPUs (Intel Xeon)."]}}